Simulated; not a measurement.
{"formula": "C6H14CuN4O12", "space_group": "P-1", "property": "effective masses", "method": {"name": "r²SCAN+rVV10 without spin–orbit coupling or phonons, as the bare bands' conductivity masses, averaged over each edge's carriers at 300 K", "program": "The DFT code and BoltzTraP2 26.3.1"}, "notes": ["A carrier's mass is the harmonic mean over directions.", "The distance to the next band is the least at one k-point, among the states within 0.1 eV of the edge.", "A density-of-states mass is that of one band with both spins which would hold as many carriers.", "The moments are held in their order, which a real crystal may have lost at 300 K. Another order, even of nearly the same energy, can halve or double a heavy mass.", "Values are capped at 50 mₑ. A heavier mass is only rough, and the interpolation's noise can make it far too light.", "Coordinates of k are in the reciprocal axes of the conventional cell.", "The remaining notes are on the crystal's structure and ground state.", "r²SCAN binds monovalent Cu in oxides too weakly against divalent Cu and the metal, by about 0.1 eV for each Cu atom in our test against measurement. So it makes Cu₂O unstable against CuO and Cu, though the real one is stable.", "Without a U, the gap in r²SCAN+rVV10 of a compound with moments on an open d shell can be several times too narrow.", "r²SCAN+rVV10 can choose the wrong magnetic order, or give one to a crystal that really has none."], "caution": "Some of these results are doubtful; see the notes after them.", "values": {"electron_mass_mₑ": "over 50", "electron_masses_by_direction_mₑ": {"at 7° from the normal to the ac plane": 34, "at 9° from [10−1]": "over 50", "at 18° from a": "over 50"}, "electron_density_of_states_mass_mₑ": 14, "effective_density_of_conduction_states_at_300_K_per_cm3": 1.3e+21, "conduction_bottom_at": "near k = (−0.28, 0.39, 0.42)", "distance_to_the_next_conduction_band_of_its_spin_eV": 0.97, "distance_to_the_conduction_bottom_of_the_other_spin_eV": 0.99, "hole_mass_mₑ": 36, "hole_masses_by_direction_mₑ": {"at 9° from [01−1]": 14, "at 21° from the normal to the bc plane": "over 50", "at 20° from [111]": "over 50"}, "hole_density_of_states_mass_mₑ": 16, "effective_density_of_valence_states_at_300_K_per_cm3": 1.6e+21, "valence_top_at": "zone-boundary point k = (0.5, 0, 0.5)", "distance_to_the_next_valence_band_of_its_spin_eV": 0.86, "distance_to_the_valence_top_of_the_other_spin_eV": 0.39}, "structure": {"cell": {"a": 5.203, "b": 6.568, "c": 10.096, "alpha": 74.99, "beta": 84.83, "gamma": 72.31}, "sites": [["Cu", "1a", 0, 0, 0], ["C", "2i", 0.0505, 0.6822, 0.254], ["C", "2i", 0.238, 0.167, 0.7306], ["C", "2i", 0.3805, 0.8541, 0.4329], ["O", "2i", 0.1148, 0.1904, 0.0879], ["O", "2i", 0.149, 0.5241, 0.3498], ["O", "2i", 0.1671, 0.735, 0.1397], ["O", "2i", 0.2132, 0.9981, 0.3533], ["O", "2i", 0.3027, 0.4455, 0.8886], ["O", "2i", 0.3373, 0.004, 0.8216], ["N", "2i", 0.3272, 0.7682, 0.5633], ["N", "2i", 0.3544, 0.237, 0.6089], ["H", "2i", 0.1377, 0.8283, 0.5999], ["H", "2i", 0.2123, 0.2823, 0.0194], ["H", "2i", 0.223, 0.115, 0.1709], ["H", "2i", 0.2097, 0.5982, 0.8888], ["H", "2i", 0.2335, 0.3682, 0.5418], ["H", "2i", 0.4775, 0.66, 0.6258], ["H", "2i", 0.4978, 0.4197, 0.878]], "relaxed_in": "r²SCAN+rVV10", "starting_structure": "a measured one from the Crystallography Open Database"}, "ground_state": {"method": "r²SCAN+rVV10", "program": "dft", "energy_above_hull_meV_per_atom": 70, "magnetic_order": "ferromagnetic", "kind_of_order_is_decided_in_this_method": false}, "notes_on_the_results": {"notes": ["Electrons, whose edge lies at a point near k = (−0.28, 0.39, 0.42): 34.1 mₑ at 7° from the normal to the ac plane, 78 at 9° from [10−1] and 110 at 18° from a, with a harmonic mean of 59. Their density-of-states mass, that of one band with both spins which would hold as many carriers as all their valleys do, is 13.7 mₑ. At the edge's own wavevector, the next band of its spin lies 1.28 eV higher. Among the states within 0.1 eV of the edge, that vertical distance falls to about 0.97 eV. The other spin's edge lies about 0.99 eV higher.", "Holes, whose edge lies at the zone-boundary point k = (0.5, 0, 0.5): 13.8 mₑ at 9° from [01−1], 98 at 21° from the normal to the bc plane and 2400 at 20° from [111], with a harmonic mean of 36.2. Their density-of-states mass, that of one band with both spins which would hold as many carriers as all their valleys do, is 16.2 mₑ. At the edge's own wavevector, the next band of its spin lies 0.98 eV lower. Among the states within 0.1 eV of the edge, that vertical distance falls to about 0.86 eV. The other spin's edge lies about 0.39 eV lower.", "The gap of these bands, 1.68 eV, is well under HSE06's, 4.28, but HSE06 can overstate the gaps of such compounds, so either may be the nearer.", "The remaining notes are on the crystal's structure and ground state.", "Its volume ends 5% smaller than in the measured structure from which it began. The calculation leaves out thermal and zero-point expansion.", "The magnetic order is undecided, since the lowest states are too close to rank with confidence."], "on_the_method": {"known_error": "We have no test on magnets or on crystals of molecules or on bands as narrow as its electrons' and holes', whose masses depend strongly on the functional, and whose real carriers often hop as small polarons."}}, "run_times": {"this_property": ["r²SCAN+rVV10 single point with band energies, 5 runs (37 atoms, 168 k-points, spin-polarised): from 31 s (bands at 2 k-points) to 62 s (bands at 320 k-points) on 16 vCPUs, summing to 3.9 min.", "BoltzTraP2, band interpolation and Boltzmann transport (37 atoms, 3 bands, 256 irreducible k-points): 4 s on 4 vCPUs (AMD EPYC).", "Together these used 63 vCPU-minutes."]}}